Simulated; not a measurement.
{"formula": "Ag2In2SeS3", "space_group": "C2", "property": "point defect", "of": {"defect": "F on S's site", "site": ["S", "2b", 0, 0.2502, 0.5]}, "method": {"name": "r²SCAN+rVV10 supercell at one k-point, searched from several starting structures in PBEsol, corrected for its size, and set against HSE06's band edges", "program": "VASP 6.6.1, with our DFT code for the band edges and the permittivity, and pydefect 0.10.1 for the correction", "known_error": "Twenty donors' levels were 0.15 eV from measured ones on average, but the seven deeper than 0.1 eV were 0.4 off and the worst 1.4; formation energies were 0.5 eV off for Schottky and Frenkel pairs, nearly all in halides, and a like calculation of neutral oxygen vacancies was 0.8 eV off."}, "notes": ["Charges from +1 to −1 were calculated, in a supercell of 48 atoms whose images lie 10.9 Å apart. There, at one mean-value k-point, away from Γ, VASP relaxed twelve defect structures with PBEsol, and then, with r²SCAN+rVV10, the best at each charge that the defect held. A relaxation stops, often at its first step in the second functional, once it is predicted to gain under 4 meV more in the first or 8 meV in the second, and that gain is counted. One that runs out of steps may have up to 50 meV left. The size correction (after Kumagai and Oba) uses a static permittivity of 9.8 to 10.5 by axis. Of two sites it is on the one that is lowest at a charge of +1, by 0.02 eV in PBEsol. Its other charges were started only there, and on another site its levels may differ.", "F₂ is taken as no richer than at 1000 K and 1 bar, and all else is at 0 K.", "The remaining notes are on the crystal's structure and ground state.", "r²SCAN+rVV10 puts Cu's and Ag's filled d levels too high, so such a compound's gap is typically 0.6 to 1.1 eV too narrow, and can close."], "caution": "Some of these results are doubtful; see the notes after them.", "values": {"host_band_gap_eV": 1.34, "stable_charges": [1, -1], "further_charges_may_be_stable": true, "transition_levels": [{"charges": "+1/-1", "above_valence_band_eV": 1.26, "below_conduction_band_eV": 0.09}], "formation_energy_with_fermi_level_at_valence_band_top_eV": {"+1": 0.34, "-1": 2.86}, "formation_energy_with_fermi_level_in_mid_gap_eV": 1.01, "growth_for_these_energies": {"favours_the_defect": "most", "chemical_potentials_from_elements_at_0_K_eV": {"F": -3.36, "S": -0.5}, "in_equilibrium_with": ["the phases into which the crystal would decompose, in its place", "elemental Ag", "solid Ag₂Se from the Materials Project", "solid AgIn₅S₈ from the Materials Project", "solid AgInSe₂ from the Materials Project", "solid InF₃ from the Materials Project"]}}, "structure": {"cell": {"a": 12.827, "b": 5.879, "c": 5.974, "beta": 117.4}, "sites": [["Ag", "4c", 0.1346, 0, 0.8647], ["In", "4c", 0.1251, 0.4866, 0.377], ["Se", "2a", 0, 0.7459, 0], ["S", "2b", 0, 0.2502, 0.5], ["S", "4c", 0.2479, 0.2338, 0.2631]], "relaxed_in": "r²SCAN+rVV10", "starting_structure": "a calculated one from the Open Quantum Materials Database"}, "ground_state": {"method": "r²SCAN+rVV10", "program": "our DFT code", "energy_above_hull_meV_per_atom": 7, "magnetic_order": "none"}, "notes_on_the_results": {"notes": ["Aligned by the mean electrostatic potential, HSE06's valence-band top lies 0.43 eV below r²SCAN+rVV10's, and its conduction-band bottom 0.23 eV above r²SCAN+rVV10's, whose gap is 0.69 eV with the supercell's settings. Unless it is said below, a deep level stays put while those edges move, so its depth changes by that edge's shift.", "The level (+1/−1) takes more than one electron at once, but there the charge 0 lies 0.07 eV higher by a hydrogen-like estimate, so near that a negative U isn't shown.", "At a charge of +1, it has 2 In at 2.16 Å, where S had 2 In at 2.48 Å and 2 Ag at 2.54 Å (of which 2 Ag are now 3.60 Å away), and lies 0.7 Å off the site. At a charge of −1, it has 1 In at 2.05 Å and 1 Ag at 2.54 Å, where S had 2 In at 2.48 Å and 2 Ag at 2.54 Å (of which 1 Ag is now 3.00 Å away and 1 In is now 2.76 Å away), and lies 1.1 Å off the site, and one In atom has moved 0.9 Å towards the defect's site.", "These energies put the crystal 7 meV per atom above its competing phases of other formulas, which is within the functional's error, so it is taken as level with them, which narrows the chemical potentials' range or fixes them.", "The level (+1/−1) lies so near the conduction-band bottom that the charge −1 may not be stable. Only the nearest neighbours are listed, so longer bonds may be left out."]}, "run_times": {"this_property": ["Our DFT code, r²SCAN single point, 2 runs (8 atoms): 11 s (48 k-points) and 28 s (200 k-points) on 4 vCPUs (AMD EPYC).", "Our DFT code, r²SCAN single point with band energies (8 atoms, 128 k-points, bands at 194 k-points): 14 s on 16 vCPUs (AMD EPYC).", "Our DFT code, r²SCAN single point with band energies, 2 runs (8 atoms): 16 s (128 k-points, bands at 5 k-points) and 19 s (5×5×5 k-mesh, bands at 4 k-points) on 4 vCPUs (AMD EPYC).", "Our DFT code, HSE06 single point with band energies (8 atoms, 75 k-points, bands at 1 k-point): 1.7 min on 16 vCPUs (AMD EPYC).", "Our DFT code, r²SCAN DFPT Γ-point phonons, permittivity and Born charges with their ground state (8 atoms, 200 k-points, further k-points of its own for the field's response): 1.9 min on 16 vCPUs (AMD EPYC).", "pydefect, finite-size charge corrections, 12 runs: 2 to 3 s each on 4 vCPUs (AMD EPYC), summing to 29 s.", "Its runs, timed or not, include those on the perfect crystal, and any on an element, but not those behind its hull of competing phases."]}}